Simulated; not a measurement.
{"formula": "Mg3HgS4", "space_group": "Pmn2_1", "property": "spin–orbit splittings at the band edges", "method": {"name": "r²SCAN with spin–orbit coupling", "program": "dft", "known_error": "In our tests on 11 semiconductors with no atom heavier than tellurium, r²SCAN's split-off energies were typically 5% under the measured ones (in Carrier and Wei, arXiv:cond-mat/0403409), while its gaps are usually too narrow, and its spin splittings have had only one test against measurement (Sakano et al., arXiv:1205.3005)."}, "notes": ["The bands, and so the gap, were made self-consistent with spin–orbit coupling, with no atom moved.", "The remaining notes are on the crystal's structure and ground state.", "The gap in r²SCAN is typically 20 to 30% too narrow, by our tests."], "values": {"r²SCAN_gap_without_the_coupling_eV": 2.67, "r²SCAN_gap_with_the_coupling_eV": 2.66, "valence_top_at": "Γ", "conduction_bottom_at": "Γ", "valence_spin_splitting_meV": 0, "valence_spin_splitting_coefficient_α_eV_Å": "under 0.05", "conduction_spin_splitting_meV": 0, "conduction_spin_splitting_coefficient_α_eV_Å": "under 0.05"}, "structure": {"cell": {"a": 8.114, "b": 7.025, "c": 6.585}, "sites": [["Mg", "2a", 0, 0.1684, 0], ["Mg", "4b", 0.2501, 0.6662, 0.0005], ["Hg", "2a", 0, 0.8333, 0.4975], ["S", "2a", 0, 0.1791, 0.6277], ["S", "2a", 0, 0.8351, 0.1064], ["S", "4b", 0.2413, 0.3389, 0.1282]], "relaxed_in": "r²SCAN", "starting_structure": "a calculated one from the Alexandria database"}, "ground_state": {"method": "r²SCAN", "program": "dft", "energy_above_hull_meV_per_atom": 29, "magnetic_order": "none"}, "notes_on_the_results": {"notes": ["Without the coupling, neither edge is a threefold level that lies clear of the other bands, so no split-off energy is given.", "Spins at the valence edge: the band's two branches lie within 1 meV of each other. Near Γ they have no splitting that is linear in k, or one with a coefficient under 0.05 eV Å.", "Spins at the conduction edge: the band's two branches lie within 1 meV of each other. Near Γ they have no splitting that is linear in k, or one with a coefficient under 0.05 eV Å."]}, "run_times": {"this_property": ["r²SCAN+SOC single point with band energies (16 atoms, 36 k-points, with a search for the band edges over many further k-points): 2.0 min on 16 vCPUs (Intel Xeon)."]}}